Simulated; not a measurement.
{"formula": "Rb2SrThS4", "space_group": "P2/m", "property": "point defect", "of": {"defect": "Y on Th's site"}, "method": {"name": "HSE06 supercell at one k-point, with the atoms held where r²SCAN+rVV10 left them after a search in PBEsol, and corrected for its size", "program": "VASP 6.6.1, with our DFT code for the band gap and the permittivities, and pydefect 0.10.1 for the correction", "known_error": "Only two deep acceptors' levels were checked, which were 0.06 and 0.13 eV deeper than measured; it binds localised holes less deeply than our study in r²SCAN, by up to 2 eV in the widest gaps."}, "notes": ["Charges from +1 to −1 were calculated, in a supercell of 48 atoms whose images lie 11.3 Å apart. There, at one mean-value k-point, away from Γ, VASP relaxed eleven defect structures with PBEsol, and then, with r²SCAN+rVV10, the best at each charge that the defect held. A relaxation stops, often at its first step in the second functional, once it is predicted to gain under 4 meV more in the first or 8 meV in the second, and that gain is counted. One that runs out of steps may have up to 50 meV left. The size correction (after Kumagai and Oba) uses a static permittivity of 7.2 to 12.3 by axis.", "VASP then ran HSE06 on three of the defect's structures and on the perfect cell, with the atoms held. Those are the states that were stable in r²SCAN or might become so, and the hybrid hasn't tested any other charge. The valence-band top is the perfect cell's highest level, moved by r²SCAN's step from its k-point to the true top, and the gap of 3.2 eV is HSE06's by our DFT code. These values leave out spin–orbit coupling, which hardly changes the ground state's gap.", "This Y has no valence electron left to give once the defect's charge is −1, so at +1 the further holes are on the host's atoms. Only the nearest neighbours are listed, so longer bonds may be left out.", "The remaining notes are on the crystal's structure and ground state.", "The gap in r²SCAN+rVV10 is typically 20 to 30% too narrow, by our tests."], "caution": "Some of these results are doubtful; see the notes after them.", "values": {"host_band_gap_eV": 3.2, "stable_charges": null, "transition_levels": [{"charges": "+1/-1", "above_valence_band_eV": null, "below_conduction_band_eV": null}]}, "structure": {"cell": {"a": 7.405, "b": 4.277, "c": 7.987, "beta": 107.87}, "sites": [["Rb", "1a", 0, 0, 0], ["Rb", "1e", 0.5, 0.5, 0], ["Sr", "1f", 0, 0.5, 0.5], ["Th", "1g", 0.5, 0, 0.5], ["S", "2m", 0.2556, 0, 0.701], ["S", "2n", 0.2831, 0.5, 0.3007]], "relaxed_in": "r²SCAN+rVV10", "starting_structure": "a calculated one from the Alexandria database"}, "ground_state": {"method": "r²SCAN+rVV10", "program": "our DFT code", "energy_above_hull_meV_per_atom": 1, "magnetic_order": "none"}, "notes_on_the_results": {"notes": ["As the Fermi level rises through the gap, the defect's charge seems to go from +1 to −1. (+1/−1) isn't settled: at a charge of 0, the study in r²SCAN, with self-interaction taken out, traps its hole, and the hybrid binds it less than that study does, and by under 0.6 eV if at all, on a structure from that study. Whatever that state's energy, the charges +1 and −1 cross 0.70 eV above the valence-band top and 2.50 eV below the conduction-band bottom, so the acceptor level is at least that deep. The charge of +1 may not be stable at all, since the state at a charge of 0 may lie lower.", "Counting from the valence-band top, the study from r²SCAN+rVV10's energies, in the same gap, has (+1/0) unsettled at 0.19 eV; (0/−1) at 0.87 eV. That study's energy at a charge of 0 isn't plain r²SCAN's, whose self-interaction tends to spread a carrier. The trapped hole's energy is taken from its orbital, as calculated in the same structure without that carrier.", "At a charge of −1, it has 6 S at 2.75 to 2.85 Å, where Th had 6 S at 2.76 to 2.85 Å. At a charge of +1, it has 6 S at 2.59 to 2.86 Å, where Th had 6 S at 2.76 to 2.85 Å, and lies 0.5 Å off the site, and 2 S atoms have moved 0.8 to 1.0 Å off their sites, and two S have formed a bond of 2.14 Å.", "With self-interaction taken out, the study in r²SCAN traps a hole 0.87 eV from the valence-band top, at a charge of 0. Methods can differ by half an eV or more on such a carrier, even on one structure.", "Much of the conduction-band bottom lies on Th, whose 5f levels r²SCAN+rVV10 misplaces, so the defect's levels are less sure than usual.", "These further numbers aren't settled. A state at a charge of 0 isn't counted, since a carrier is bound less than in r²SCAN with its self-interaction taken out. If it is counted, then by HSE06's own states, at +1, 0 and −1, the metastable (0/−1) lies 0.36 eV above the valence-band top.", "HSE06 often makes so wide a gap too narrow, by a few tenths of an eV or, in the widest, by over 2 eV, so levels may lie further from one edge or both than is given, and one just inside the true gap may be missed."]}, "run_times": {"this_property": ["Our DFT code, r²SCAN single point, 2 runs (8 atoms): 8 s (36 k-points) and 12 s (168 k-points) on 4 vCPUs.", "Our DFT code, r²SCAN single point with band energies, 3 runs (8 atoms): from 12 s (36 k-points, bands at 30 k-points) to 15 s (36 k-points, bands at 108 k-points) on 4 vCPUs, summing to 40 s.", "Our DFT code, HSE06 single point with band energies (8 atoms, 48 k-points, bands at 4 k-points): 67 s on 16 vCPUs (Intel Xeon).", "Our DFT code, r²SCAN DFPT Γ-point phonons, permittivity and Born charges with their ground state (8 atoms, 60 k-points, further k-points of its own for the field's response): 36 s on 16 vCPUs (Intel Xeon).", "pydefect, finite-size charge corrections, 19 runs: 2 to 4 s each on 4 vCPUs (AMD EPYC), summing to 50 s.", "Its runs, timed or not, include those on the perfect crystal, and the semilocal search for the defect's structures."]}}